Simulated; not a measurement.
{"title": "A matched pair for the selective deposition of HfO₂: HfCp₂Me₂, with aniline as the inhibitor, on W(110) and on Si₃N₄", "precursor": "HfCp₂Me₂ [bis(cyclopentadienyl)dimethylhafnium]", "inhibitor": "aniline", "co-reactant": "H₂O [water]", "series": ["Selective deposition: each precursor, after aniline, on two surfaces. The first is bare W(110), and the second is amorphous Si₃N₄ with 4.3 NH₂ and 4.3 NH per nm²", "Selective deposition: HfCp₂Me₂ [bis(cyclopentadienyl)dimethylhafnium], after each inhibitor, on two surfaces. The first is bare W(110), and the second is amorphous Si₃N₄ with 4.3 NH₂ and 4.3 NH per nm²"], "method": "Plane-wave PAW DFT, on periodic slabs. Learned potentials quenched any glass and proposed the poses and paths, and r²SCAN+rVV10 refined the lowest, so it gives the structures, bond lengths and charges. The other functionals' energies are single points on those structures, with hybrids only where the slab has a gap. A lower pose or path may exist, and only a few sorts of first reaction were searched. On a layer those were up to three sorts at what is left of the surface, and one attack on the inhibitor.", "known_errors": "Such calculations failed our test of whether they predict a measured selectivity. A kinetic rule, which we fixed beforehand, turned their energies into a call of growth on one surface, on the other, or with no selectivity. It was right for 22 of 50 published cases (44%), where always saying “no selectivity” is right for 25. Of the 25 selective cases it got 6 and had 3 backwards, and it called 9 of the other 25 selective. Where all the functionals agreed it was right for 19 of 38. On 24 further cases it got 11, as does that same guess. This tests the slabs, the energies and that rule together, and says nothing of any one energy's accuracy. The simpler comparisons of rates that are given here weren't tested themselves, and neither they nor the methods' agreement should be read as a forecast of whether or where a film grows. Each surface is one small, ideal patch, which is taken to stay as it is. A rate is that of the most reactive site that was found, however scarce, so a face with few such sites can seem as reactive as one with many. Steps, grain boundaries, dirt, later reactions, the precursor's decomposition in the gas and the growth of nuclei are left out, so a ratio of first steps' rates isn't a film's selectivity. This method's transition states missed our check against measurements: r²SCAN+rVV10 put 18 of 19, mostly of small molecules on silicon and metals, lower against the gas than experiments do, and was off by 0.38 eV on average (76% of their mean size, or 3.7 decades in a rate at 250 °C), and rev-vdW-DF2 by 0.30 eV (59%). A second check judged r²SCAN+rVV10's mean errors by pass marks that we fixed beforehand. Its measurements are mostly of small molecules, and its desorptions mostly of weakly bound ones, near 200 K. The 55 free-energy barriers to desorption from metals were 22% off, mostly too high, which passes, but is no better than guessing one value for all (rev-vdW-DF2 was 30% off, mostly too low, and misses). Without Au and Ag r²SCAN+rVV10's error is 32%, which would miss. The 31 on bare oxides and graphite were 18% off, which passes (rev-vdW-DF2 was 29% off, and misses). The 20 prefactors of desorption were 1.5 decades off, mostly too high, which only just passes, but is no better than guessing one value for all. The 16 free-energy barriers to a first reaction on metals were 26% off, mostly too low, which misses (rev-vdW-DF2 was 26% off, mostly too low, and misses). The 14 free-energy barriers to a layer's decomposition on metals were 51% off, mostly too high, which misses, and is no better than guessing one value for all (rev-vdW-DF2 was 50% off, and misses). The worst was four times too high, in a perfect layer that left its fragments no free site, and 3 more layers gave no value. The 10 chances that a precursor reacts at a collision were 4.2 decades off, too high in 8, which misses, and is no better than guessing one value for all (rev-vdW-DF2 was 4.0 decades off, too high in 8, and misses). About half of those references are our estimates from the dose that saturates a face, whereas the calculation is for its best site. The 12 chances that H₂ or CH₄ reacts at a collision with a metal were 1.6 decades off, too high in 12, which passes (rev-vdW-DF2 was 1.0 decades off, too high in 10, and passes). The 43 full layers' densities were 27% off, which misses. On metals the outcome was right for 42 of 43 molecules that react on heating, and 18 of 27 that leave whole, which misses. Another 5 of its slowest cases hadn't ended. No rate was checked for a precursor of Mo, Ru or Hf, on a native oxide, or for any precursor on a layer. The Si₃N₄ slab isn't in its lowest form. The values here count from the slab as it was prepared, unless they say otherwise.", "definitions": "Energies are electronic ones, in eV, with no zero-point term. A binding energy, a top and a reaction energy count from the surface and the molecule apart, and are negative where they lie lower. A reaction's top is its highest saddle, or what stands in for one, and its products may lie higher still. Its barrier is that top above the whole molecule's bound state, as it's given. No barrier was searched between that state and the gas or a path's start, so the desorption barrier is taken as the binding's size. A reaction's values are those of the site where its path was followed, and its product may lie lower at another. A table of the fastest reaction's rates takes each method's own fastest at each temperature. But on a layer each reaction's way in from the gas was followed too, and gives the top where it's the harder step. A layer's loss counts from the intact layer, with any co-reactant apart. It's that of one of the better-held molecules, so a weaker one may go sooner, and the last ones later. A method that has no value for it is given r²SCAN+rVV10's in the fates. Those and the uptakes are a freshly dosed layer's, before any co-reactant. A star marks what is bound to the surface, and ·H a molecule or ligand that has taken up a hydrogen.", "rates": {"about": "Rates are by transition-state theory, from each named method's energies on r²SCAN+rVV10's structures, with a value for each temperature. The spread is the range of the methods' logarithms. rev-vdW-DF2 and optB88-vdW are close kin, so their agreement shows little. Gases are ideal, with their translation, rigid rotation, symmetry number and spin. Calculated vibrations are r²SCAN+rVV10's harmonic ones, of the whole molecule and of the surface's light atoms that it engages. A small imaginary one counts as real, and any under 50 cm⁻¹ is raised to that. Estimated vibrations come from a rule of ours, which turns a gas's rigid motions into soft vibrations and is fitted to calculated ones, so their prefactors are only typical ones. On 919 calculated states, most of them outside that fit, it misses the free energy's thermal part by 12% on average (about 13-fold in a rate at 280 °C), and by far more with bulky ligands, so it's shifted to match a like calculated state where there is one. For a bulky precursor that is bonded or reacting on an insulator's layer, that shift instead comes from fits of ours to how tightly its structure is held, made on about 4,000 calculated states. With each face left out in turn, they miss those states' thermal part by 5% on average (about threefold in a rate at 250 °C). They're less sure in the most crowded states, and at a top that is no saddle. On a conductor's layer the same fits are used, and are less sure, since they were made on insulators. They're corrected there by half of their mean miss on the clean face, for that precursor or else for others. Every site is taken to cover 0.2 nm², to match the calculated one, to ignore its neighbours and to trap each molecule that strikes it while it's empty. Desorption follows from that by detailed balance. “At once” marks a constant over kT/h, about 10¹³ s⁻¹, where this theory fails and no spread is given. A reaction's rate is how fast an unreacted site is converted for good, if that were its only reaction. A product can fall back until its by-product leaves, or until a further step uses it up, which is assumed to take a second. Only the time that a site spends unreacted is counted, so a rate can exceed that step's. A layer's group that leaves as a molecule counts as lost only once it's in the gas. An H atom that splits off an arriving molecule on a metal is assumed not to return. The rate includes the wait for a molecule, so it can't exceed the collisions, and methods that all reach that limit may still differ on the barrier. Tunnelling, other conformers and a weakly bound molecule's free gliding are left out, so the spread isn't the whole error. These are single steps on an ideal face, and not rates of growth.", "celsius": [150, 250, 350], "pressures_Pa": {"precursor": 10, "inhibitor": 100, "co-reactant": 100}}, "surfaces": {"W(110)": {"is": "bare W(110)", "work_function_eV": {"r²SCAN+rVV10": 4.99}}, "Si₃N₄": {"is": "amorphous Si₃N₄ with 4.3 NH₂ and 4.3 NH per nm²", "note": "This is one patch of 1.2 nm² of one glass, whose sites differ from each other and from other patches'. Its top has tetrahedra that share an edge, which may be unusually reactive.", "slab's_band_edges_from_the_vacuum_eV": {"r²SCAN+rVV10": {"highest_filled": -4.53, "lowest_empty": -0.76}, "HSE06-D3(BJ)": {"highest_filled": -5.15, "lowest_empty": -0.75}}}}, "precursor_on_the_clean_surfaces": {"Si₃N₄": {"cell": "1.16 nm², 105 atoms before the gas, 1×1 k-points and 510 eV", "whole_molecule": {"held_by": "no bond or hydrogen bond, going by distances", "shortest_distances_Å": {"its C to the face's H": 2.35}, "bader_charge_of_the_bound_molecule_e": 0.0, "binding_energy_eV": {"r²SCAN+rVV10": -0.86, "rev-vdW-DF2": -0.73, "optB88-vdW": -0.98, "HSE06-D3(BJ)": -0.98, "ωB97M-V": -0.98, "spread": "0.25 eV (29%)"}, "vibrations": "calculated", "desorption": {"log10_prefactor_per_second_at_250_C": 17.7, "log10_rate_constant_per_second": {"r²SCAN+rVV10": [8.7, 10.4, 11.6], "rev-vdW-DF2": [10.3, 11.7, 12.7], "optB88-vdW": [7.3, 9.3, 10.6], "HSE06-D3(BJ)": [7.3, 9.3, 10.6], "ωB97M-V": [7.4, 9.4, 10.7], "spread": [3.0, 2.1]}}}, "fastest_reaction_by_r²SCAN+rVV10_at_250_C": {"equation": "N–H* + HfCp₂Me₂ → N–Hf(C₅H₅)₂Me* + CH₄", "sort": "exchange of its Me with the face's N–H", "lengths_at_its_top_Å": {"N–H, parting": 1.29, "Hf–C, parting": 2.62, "H–C, forming": 1.43, "Hf–N, forming": 2.3}, "reaction_energy_with_the_by_product_in_the_gas_eV": {"r²SCAN+rVV10": -1.81, "rev-vdW-DF2": -1.7, "optB88-vdW": -1.92, "HSE06-D3(BJ)": -1.97, "ωB97M-V": -1.87, "spread": "0.27 eV (15%)"}, "desorption_barrier_of_the_by_product_eV": {"r²SCAN+rVV10": 0.2, "rev-vdW-DF2": 0.18, "optB88-vdW": 0.26, "HSE06-D3(BJ)": 0.21, "ωB97M-V": 0.22, "spread": "0.08 eV (40%)"}, "vibrations": "calculated", "log10_prefactor_per_second_at_250_C": 10.8}, "other_reactions": [{"equation": "N–H* + HfCp₂Me₂ → N–Hf(C₅H₅)Me₂* + CpH", "doubts": ["Its top is the highest structure on the lowest way through all that DFT's search calculated, and may be no true saddle."], "r²SCAN+rVV10": {"reaction_energy_with_the_by_product_in_the_gas_eV": 0.52, "the_same_with_the_product_settled_to_a_lower_form_which_the_rates_do_not_use_eV": 0.32}}]}}, "inhibitor_on_the_clean_surfaces": {"W(110)": {"cell": "1.13 nm², 64 atoms before the gas, 3×3 k-points and 510 eV", "whole_molecule": {"held_by": "10 bonds between its C and the face's W and 1 bond between its N and the face's W", "shortest_distances_Å": {"its C to the face's W": 2.19, "its N to the face's W": 2.28}, "its_most_stretched_bond": "C–C, by 6%", "bader_charge_of_the_bound_molecule_e": -1.12, "binding_energy_eV": {"r²SCAN+rVV10": -3.68, "rev-vdW-DF2": -3.2, "optB88-vdW": -2.91, "spread": "0.77 eV (21%)"}, "vibrations": "calculated", "desorption": {"log10_prefactor_per_second_at_250_C": 19.5, "log10_rate_constant_per_second": {"r²SCAN+rVV10": [-24.6, -16.1, -10.4], "rev-vdW-DF2": [-18.8, -6.5], "optB88-vdW": [-15.3, -8.7, -4.2]}}}, "fastest_reaction_by_r²SCAN+rVV10_at_250_C": {"equation": "aniline → NHPh* + H*, by N–H scission", "doubts": ["Some of these results are doubtful; see the notes after them."], "sort": "scission of its N–H bond", "lengths_at_its_top_Å": {"N–H, parting": 1.38}, "bader_charge_of_the_gas's_atoms_at_its_end_e": -1.82, "vibrations": "calculated", "log10_prefactor_per_second_at_250_C": 13.5, "notes_on_the_results": {"doubts": ["By r²SCAN+rVV10 at 250 °C its H could return within a second, so its rate holds only if that H is carried off.", "Its reaction energy is that of a lower form of the product, to which no way was calculated."]}}, "other_reactions": [{"equation": "aniline → C₆H₆N* + H*, by C–H scission"}]}, "Si₃N₄": {"cell": "1.16 nm², 105 atoms before the gas, 1×1 k-points and 510 eV", "whole_molecule": {"held_by": "1 hydrogen bond between its H and the face's N", "shortest_distances_Å": {"its H to the face's N": 2.11}, "bader_charge_of_the_bound_molecule_e": -0.02, "binding_energy_eV": {"r²SCAN+rVV10": -0.89, "rev-vdW-DF2": -0.82, "optB88-vdW": -0.97, "HSE06-D3(BJ)": -0.98, "ωB97M-V": -0.91, "spread": "0.16 eV (18%)"}, "vibrations": "calculated", "desorption": {"log10_prefactor_per_second_at_250_C": 17.1, "log10_rate_constant_per_second": {"r²SCAN+rVV10": [7.8, 9.6, 10.8], "rev-vdW-DF2": [8.7, 10.3, 11.4], "optB88-vdW": [6.8, 8.8, 10.1], "HSE06-D3(BJ)": [6.8, 8.8, 10.1], "ωB97M-V": [7.6, 9.4, 10.7], "spread": [1.9, 1.5, 1.3]}}}, "fastest_reaction_by_r²SCAN+rVV10_at_250_C": {"equation": "aniline → NHPh* + H*, by N–H scission, opening one of the face's Si–N bonds", "sort": "scission of its N–H bond", "lengths_at_its_top_Å": {"N–H, parting": 1.36, "N–Si, parting": 1.89, "H–N, forming": 1.26, "N–Si, forming": 2.05}, "bader_charge_of_the_gas's_atoms_at_its_end_e": -0.46, "vibrations": "calculated", "log10_prefactor_per_second_at_250_C": 11.9}, "other_reactions": [{"equation": "NH₂* + aniline → NHPh* + NH₃", "r²SCAN+rVV10": {"reaction_energy_with_the_by_product_in_the_gas_eV": -0.27}}]}}, "inhibitor_layers": {"W(110)": {"form": "a layer of C₆H₆N from aniline, held by N–W and C–W bonds (aniline → C₆H₆N* + ½ H₂)", "molecules_in_the_cell": 4, "molecules_per_nm2": 2.7, "height_Å": 3.5, "bonds_to_the_face": {"N–W": {"for_each_molecule": 2.0, "mean_Å": 2.21}, "C–W": {"for_each_molecule": 6.0}}, "share_of_the_face_hidden_from_above": 0.9, "widest_opening_from_above_Å": 1.9, "widest_opening_with_one_missing_Å": 4.2, "energy_of_adding_the_first_eV": {"r²SCAN+rVV10": -3.16, "rev-vdW-DF2": -2.84, "optB88-vdW": -2.62, "spread": "0.54 eV (17%)"}, "loss_by_H₂O": {"equation": "C₆H₆N* + H₂O → aniline + OH*", "doubts": ["Some of these results are doubtful; see the notes after them."], "note": "In r²SCAN+rVV10 its top is crossed far faster than this, and the rate is set by the escape of what leaves.", "vibrations": "calculated", "notes_on_the_results": {"doubts": ["The layer is crowded, in that its weakest molecule gains 1.6 eV less than a lone one in r²SCAN+rVV10. Any one molecule's loss can relieve that, so a fast loss may only thin the layer."]}}}, "Si₃N₄": {"no_layer": "No layer was built, since by r²SCAN+rVV10 the whole molecule leaves within a second even at 100 °C, and no reaction that was found would leave a lasting product within an hour at 1 kPa and up to 400 °C."}}, "precursor_on_a_full_layer": {"W(110)": {"cell": "1.48 nm², with 136 atoms in the slab and its layer, 2×2 k-points and a cutoff of 510 eV", "not_searched": ["The clean face's reaction HfCp₂Me₂ → C₁₂H₁₅Hf* + H*, by C–H scission wasn't searched here."], "whole_molecule": {"held_by": "no bond or hydrogen bond, going by distances", "shortest_distances_Å": {"its H to an inhibitor's H": 2.06}, "height_of_its_Hf_above_the_undisturbed_layer's_highest_heavy_atom_Å": 1.7, "bader_charge_of_the_bound_molecule_e": 0.0, "binding_energy_eV": {"r²SCAN+rVV10": -0.85, "rev-vdW-DF2": -0.72, "optB88-vdW": -0.96, "spread": "0.24 eV (28%)"}, "vibrations": "estimated", "desorption": {"log10_prefactor_per_second_at_250_C": 17.8, "log10_rate_constant_per_second": {"r²SCAN+rVV10": [9.0, 10.7, 11.8], "rev-vdW-DF2": [10.5, 11.9, 12.8], "optB88-vdW": [7.6, 9.6, 10.9], "spread": [2.9, 2.3, 1.9]}}}}}, "precursor_on_a_layer_with_one_molecule_missing": {"W(110)": {"cell": "1.48 nm², with 123 atoms in the slab and its layer, 2×2 k-points and a cutoff of 510 eV", "not_searched": ["No further reaction was searched, since in the learned potential the precursor reacts freely with the face itself."], "whole_molecule": {"held_by": "no bond or hydrogen bond, going by distances", "shortest_distances_Å": {"its C to an inhibitor's H": 2.26}, "height_of_its_Hf_above_the_undisturbed_layer's_highest_heavy_atom_Å": 2.9, "bader_charge_of_the_bound_molecule_e": -0.07, "binding_energy_eV": {"r²SCAN+rVV10": -1.09, "rev-vdW-DF2": -0.93, "optB88-vdW": -1.15, "spread": "0.22 eV (20%)"}, "vibrations": "estimated", "desorption": {"log10_prefactor_per_second_at_250_C": 17.8, "log10_rate_constant_per_second": {"r²SCAN+rVV10": [6.1, 8.4, 9.9], "rev-vdW-DF2": [8.0, 9.9, 11.2], "optB88-vdW": [5.4, 7.8, 9.4], "spread": [2.6, 2.1, 1.8]}}}, "fastest_reaction_by_r²SCAN+rVV10_at_250_C": {"equation": "HfCp₂Me₂ → Hf(C₅H₅)₂Me* + Me*", "doubts": ["Some of these results are doubtful; see the notes after them."], "sort": "scission of its Hf–Me bond", "lengths_at_its_top_Å": {"Hf–C, parting": 3.28}, "vibrations": "estimated", "log10_prefactor_per_second_at_250_C": 11.3, "notes_on_the_results": {"doubts": ["By r²SCAN+rVV10 at 250 °C its product mostly falls back, so its rate rests on the assumed further step, and would be higher if that is quicker, as when its parts move apart on the metal or one of them desorbs."]}}}}, "comparison": {"about": "These are calculated steps on ideal slabs, and no forecast of whether or where a film grows, even where the methods agree. A rule that we built on such steps called 22 of 50 published cases of selective deposition rightly (44%), where always saying “no selectivity” gets 25. What follows comes from the same states as the rates above. The precursor's uptake is how often an empty site gains it for at least a second. Where the bound molecule stays that long, every collision is assumed to count, less any that a calculated saddle before that state turns back. Otherwise it's the collisions times the chance of its likeliest reaction that leaves its central atom there. It has a range where a product can fall back or carry that atom off, or where the whole molecule, if it ignored its neighbours, would fill most sites but leaves within a second, as the further step that uses that state up takes a second or no time. Where r²SCAN+rVV10 has a by-product leave within that second, its calculated exit is the further step, and gives no range. By our own criterion the inhibitor stays where a lone molecule takes the layer's form within 100 s at 100 Pa, and then can't return to the gas within a second. A form that loses an H to a metal, or an acidic one to a bare metallic nitride's N or a metal's adsorbed O (whose hop to the metal is assumed), stays instead unless it's over 0.2 eV uphill in free energy, with that H adsorbed or gone as H₂ at 0.1 Pa, and always where we lack the H's energy. The layer is then taken to be complete, unless heat removes one of its molecules, or takes one over the top of a scission on a metal (other than a β hydrogen's), within a second, which may only thin it, and the precursor then has no rate. Nor has it where a form that wouldn't last crosses such a top, or loses one of two fragments other than H, sooner than it returns to the gas. Otherwise, where no form stays the surface is taken to be clean, though a few molecules may still break there, and where only another form does, whose layer wasn't calculated, the precursor has no rate. A layer is full by our own cut-off on what a further molecule gains, and a missing molecule's site is as it was before the inhibitor came. Further bonds, cross-links and reactions of a molecule's leftover ligands are left out, and only a few sorts of loss were searched. A form that has given off a by-product is assumed not to return, though on a hydroxylated oxide it might, by taking a neighbouring OH's proton.", "the_inhibitor's_fate": {"W(110)": {"note": "These leave out its decomposition, which has no calculated rate.", "r²SCAN+rVV10": ["stays unless it decomposes", "stays unless it decomposes", "stays unless it decomposes"], "rev-vdW-DF2": ["stays unless it decomposes", "stays unless it decomposes", "stays unless it decomposes"], "optB88-vdW": ["stays unless it decomposes", "stays unless it decomposes", "stays unless it decomposes"]}, "Si₃N₄": {"r²SCAN+rVV10": ["reacts too slowly to stay", "reacts too slowly to stay", "reacts too slowly to stay"], "rev-vdW-DF2": ["reacts too slowly to stay", "reacts too slowly to stay", "reacts too slowly to stay"], "optB88-vdW": ["reacts too slowly to stay", "reacts too slowly to stay", "reacts too slowly to stay"], "HSE06-D3(BJ)": ["reacts too slowly to stay", "reacts too slowly to stay", "reacts too slowly to stay"], "ωB97M-V": ["reacts too slowly to stay", "reacts too slowly to stay", "reacts too slowly to stay"]}}, "log10_of_the_precursor's_uptake_on_W(110)_over_that_on_Si₃N₄": {"without the inhibitor": {"r²SCAN+rVV10": [8.1, 7.9, 7.7], "rev-vdW-DF2": [9.5, 9.0, 8.7], "optB88-vdW": [7.0, 7.0, 7.0], "spread": [2.5, 2.0, 1.7]}}, "at_250_C": {"the inhibitor": "By r²SCAN+rVV10, on W(110) the inhibitor stays unless it decomposes, and on Si₃N₄ it reacts too slowly to stay. On W(110) no rate is given for the layer's loss by heat.", "without the inhibitor": "By r²SCAN+rVV10, on W(110) the precursor binds by 4.4 eV and stays, and is assumed to be taken up at every collision, which is an upper limit, as any barrier on its way in is left out. On W(110) its bound state already has a bond far longer than in the gas, and so is partly reacted. On Si₃N₄ the precursor is taken up by reacting (N–H* + HfCp₂Me₂ → N–Hf(C₅H₅)₂Me* + CH₄), at about 10^-4 s⁻¹. Its calculated uptake is at least tenfold faster on W(110) by all 3 methods."}}, "run_times": {"about": "Measured hours of all the calculations that this pair draws on, most of which other records share. A card is a GPU.", "programs": ["dft", "dft", "PET-MAD-S 1.6.0", "simple-dftd3 1.7"], "r²SCAN+rVV10": {"core_hours": 1247.65, "card_hours": 0.45}, "rev-vdW-DF2": {"core_hours": 111.91}, "optB88-vdW": {"core_hours": 139.66}, "HSE06-D3(BJ)": {"core_hours": 0.34, "card_hours": 0.11}, "ωB97M-V": {"core_hours": 0.89, "card_hours": 0.23}, "searches, and other runs": {"core_hours": 476.47, "card_hours": 0.25}}}